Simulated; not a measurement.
{"formula": "LiAl", "space_group": "Fd-3m", "property": "relaxed structure and ground state", "method": {"name": "HSEsol", "program": "dft", "in_general": "The crystal is relaxed with density functional theory in a plane-wave PAW code, using HSEsol, a hybrid of PBEsol with a quarter of exact exchange at short range, with spin. DFT starts from a learned potential's guess (PET-MAD or PET-OMat) where that lies near the starting structure, and from the starting structure too where the guess goes far. A few collinear magnetic orders are tried wherever a moment survives, and the relaxation keeps the starting symmetry unless such an order lowers it. All this is at 0 K, for perfectly ordered crystals, without zero-point energy, spin–orbit coupling, a Hubbard U or long-range dispersion forces. Here r²SCAN relaxes each crystal first and searches its magnetic orders. HSEsol then relaxes it again on a coarser k-mesh, and its energy is corrected to the usual mesh by the change that r²SCAN shows between the two. In HSE06, where we tested it, that leaves an error of about 2 meV per atom in an insulator, and up to 20 in a metal. Where both functionals give a crystal no moments and a gap of over 0.15 eV, and r²SCAN shows that the coarser mesh displaces its structure, that is corrected in the same way.", "caveats": ["HSEsol keeps HSE06's screening length, which HSE06's authors chose partly by its agreement with 13 solids' measured band gaps."]}, "notes": ["HSEsol began from r²SCAN's result, and ran on a coarser k-mesh. Its energy is corrected to the usual mesh by the change that r²SCAN shows between the two, which in a metal leaves it uncertain by 5 to 20 meV per atom."], "values": {"volume_Å3_per_atom": 15.69, "density_g_per_cm3": 1.79, "formation_energy_eV_per_atom": -0.207, "band_gap_eV": 0.0, "magnetic_order": "none"}, "structure": {"origin_choice": 2, "cell": {"a": 6.309}, "sites": [["Li", "8a", 0.125, 0.125, 0.125], ["Al", "8b", 0.375, 0.375, 0.375]], "relaxed_in": "HSEsol", "starting_structure": "a calculated one from the Materials Project", "before_relaxation": {"space_group": "Fd-3m", "origin_choice": 2, "cell": {"a": 6.327}, "sites": [["Li", "8a", 0.125, 0.125, 0.125], ["Al", "8b", 0.375, 0.375, 0.375]]}}, "notes_on_the_results": {"notes": ["Relaxed LiAl: space group Fd-3m, 4 atoms in the primitive cell, 15.69 Å³ per atom, 1.79 g/cm³", "Neighbours: Li has 10 Al (4 at 2.73 and 6 at 3.15 Å) and 4 Li at 2.73 Å. Al has 10 Li (4 at 2.73 and 6 at 3.15 Å) and 4 Al at 2.73 Å.", "Formation energy: −0.207 eV per atom, from bcc Li (space group Im-3m) and fcc Al (space group Fm-3m).", "Magnetism: no moments.", "r²SCAN had relaxed the crystal to 15.95 Å³ per atom.", "Band gap (HSEsol): none, so it is a metal."]}, "run_times": {"this_calculation": ["r²SCAN single point, 5 runs (4 atoms): from 3 s (8×8×8 k-mesh, light settings) to 8 s (7×7×7 k-mesh) on 4 vCPUs, summing to 27 s.", "r²SCAN relaxation, 2 runs (4 atoms, 4 steps): 3 s (9×9×9 k-mesh) and 4 s (15×15×15 k-mesh) on 4 vCPUs (AMD EPYC).", "HSEsol relaxation (4 atoms, 7×7×7 k-mesh, 4 steps): 34 s on 16 vCPUs (Intel Xeon).", "Together these used 11 vCPU-minutes."]}}